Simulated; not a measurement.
{"film": "amorphous Si₄O₅N₂", "guest": "Na", "charge": "+1", "method": "Plane-wave PAW DFT in our DFT code, at Γ, in fixed periodic cells with one added atom of the guest. Many starts were proposed by a learned potential, and r²SCAN found every structure here, with a cutoff of 330 eV, coarse grids and a held total spin. Energies are single points at those structures, with a free spin and the program's search for lower electronic states, in r²SCAN, r²SCAN+rVV10 and PBEsol at 570 eV, and in HSE06 and DD-PBE0 at 510 eV. (The cutoffs are smooth, and the program's warnings quote their upper ends, 10% higher.) Another method may prefer another site, spin or path than r²SCAN's. DD-PBE0 is PBE0 with 1/ε∞ of exact exchange, here 0.39. A full shell with a wide gap was tested for a magnetic state only in r²SCAN. There is no spin–orbit coupling, and no thermal or zero-point term. A cell's highest filled and lowest empty Kohn–Sham levels are given where they lie at the guest, shifted for its images, which can put them outside the gap.", "cells": "The film is modelled by 6 periodic cells, with no surface, which were chosen from 32 for a low energy, a wide gap and few dangling bonds. First learned NEP potentials quenched them from the melt at a median rate of about 4 K/ps and a chosen density, with springs against gas molecules, and the learned PET-MAD-S 1.6 annealed those. r²SCAN, in an earlier build of our DFT code, then aged each by keeping whichever of over 100 local disturbances lowered it, and r²SCAN+rVV10 relaxed it to zero stress. This record uses 2 of them.", "check_against_measurements": "This film and charge haven't been checked. In the method's main check, which it missed, singly charged ions' barriers in SiO₂ and As₂Se₃ were about a quarter too low. Six looser comparisons were from 56% too low to 31% too high, and four disputed or doubtful measurements were missed by factors of 2 to 9.", "known_errors": "Cells' barriers scatter by a median 21% of their mean. A missed chain leaves a barrier too high, and a missed site too low. Searched twice as hard from another seed, 11 barriers under 2.8 eV moved by a mean of 7% (37% at worst). Higher ones are usually too high: 11 moved by a mean of 12% (39% at worst), mostly downwards. The RPA, at r²SCAN's structures, differed from 113 full shells' barriers by a mean of 4%, and VASP's r²SCAN from 14 barriers by 1%. In cells four times as large, 9 barriers at charge +1 moved by a mean of 1.4%, and 3 other saddles weren't found again. Real films have rarer and deeper traps, and other defects, than a few small cells do.", "film_alone": {"atoms_in_a_cell": {"N": 20, "O": 50, "Si": 40}, "density_g_per_cm3": 2.5, "r²SCAN_permittivity_at_Γ_as_a_median_of_three_cells": {"static": 4.71, "optical": 2.55}, "gap_at_Γ_eV": {"r²SCAN": 4.7, "r²SCAN+rVV10": 4.6, "PBEsol": 4.09, "HSE06": 5.65, "DD-PBE0": 7.7}}, "definitions": "A cell's barrier is the highest top on the lowest chain of hops found that takes the guest from its lowest site to a site at least 10 Å away, and counts from the lowest site. The search, in r²SCAN, pulled the guest from the low sites in many directions, ran elastic bands between some of them, converged the saddles that mattered, and relaxed to both sides of each. The other methods were run only at the first site and r²SCAN's one or two highest tops, so they can miss their own highest. It's that atom's own barrier, with no field and no other defect. The charge is the whole cell's, and the barrier has no correction for its images. The film's strain energy is that of its atoms as they stand, with the guest taken away, over the untouched film. Its lasting change compares the last site with the first, each emptied and relaxed. Two of the film's atoms count as bonded up to 0.33 Å over their covalent radii's sum, unless both are Si, Ge, B or P and they share two or more N, O or C neighbours. A bond is listed as broken or made only if their distance also changes by over 0.5 Å, and a metal's contacts with metals, Si or Ge aren't listed.", "this_charge's_mean_energy_over_the_stablest_at_mid-gap_eV": {"r²SCAN": 0.0, "HSE06": 0.0}, "mean_barrier_eV": {"r²SCAN": 0.9, "r²SCAN+rVV10": 0.9, "PBEsol": 0.88, "HSE06": 0.9, "DD-PBE0": 0.87}, "methods_spread_percent_of_r²SCAN's": 3, "methods_agree_on_the_cells'_order": true, "rates": {"about": "log₁₀ of the rate a second of such a move, from each method's mean barrier, with an assumed prefactor of 10¹³ a second, no field, and the film and the charge unchanged. An error of 0.2 eV is 1.5 powers of ten at 400 °C.", "100 °C": {"r²SCAN": 0.8, "r²SCAN+rVV10": 0.8, "PBEsol": 1.1, "HSE06": 0.8, "DD-PBE0": 1.2, "r²SCAN's_slowest_and_fastest_cells": [-0.6, 2.3]}, "400 °C": {"r²SCAN": 6.3, "r²SCAN+rVV10": 6.3, "PBEsol": 6.4, "HSE06": 6.3, "DD-PBE0": 6.5, "r²SCAN's_slowest_and_fastest_cells": [5.5, 7.0]}}, "by_cell": {"cell 1": {"search": "233 pulls and 4 bands met 18 sites and 7 converged saddles, in 5,043 force calls, of which the last 3,561 gained little or nothing.", "barrier_eV": {"r²SCAN": 0.8, "r²SCAN+rVV10": 0.81, "PBEsol": 0.77, "HSE06": 0.77, "DD-PBE0": 0.78, "RPA on r²SCAN's orbitals, at Γ only, with a screening cutoff of 400 eV": 0.8}, "r²SCAN": {"lowest_site": {"film's_bonds_changed": "none", "neighbours_Å": "N 2.47, O 2.47, O 2.60, N 2.87, O 2.88", "guest's_Bader_charge_e": 0.92, "cell's_moment_μB": 0, "film's_strain_energy_eV": 0.27, "atoms_within_3.6_Å_of_the_guest_xyz": "N -1.07 -2.08 0.78; O 0.19 -0.58 2.40; O -2.40 0.83 -0.57; N -0.88 0.54 -2.67; O 2.50 1.22 0.78; Si -0.55 -2.03 2.44; Si -2.54 0.77 -2.21; O 1.05 1.82 2.77; Si -2.70 -1.74 1.49; Si 1.04 0.34 3.40"}, "highest_top": {"distance_from_the_lowest_site_Å": 7.2, "film's_bonds_changed_since_then": "none", "neighbours_Å": "N 2.59, O 2.73, N 2.90", "guest's_Bader_charge_e": 0.94, "cell's_moment_μB": 0, "film's_strain_energy_eV": 0.3, "atoms_within_3.6_Å_of_the_guest_xyz": "N 0.59 2.22 1.19; O -2.06 1.48 1.03; N 2.76 0.88 -0.17; O -2.58 0.87 -1.32; O 2.14 -0.78 2.07; Si 2.00 2.44 0.21; Si -1.08 2.82 0.98; O -1.09 -0.20 -3.09; Si 3.26 -0.42 0.92; Si -3.32 0.93 0.13; O 1.45 2.93 -1.24"}, "hops": [{"top_eV": 0.71, "neighbours_at_the_top_Å": "O 2.57", "next_site_eV": 0.58, "neighbours_there_Å": "O 2.38, O 2.40, O 2.52, O 2.75", "guest_moves_Å": 4.7, "film's_largest_move_Å": 0.2}, {"top_eV": 0.71, "neighbours_at_the_top_Å": "O 2.42, O 2.52", "next_site_eV": 0.5, "neighbours_there_Å": "O 2.35, O 2.52, N 2.56, O 2.81", "guest_moves_Å": 3.5, "film's_largest_move_Å": 0.2}, {"top_eV": 0.8, "neighbours_at_the_top_Å": "N 2.59, O 2.73, N 2.90", "next_site_eV": 0.34, "neighbours_there_Å": "O 2.44, O 2.49, O 2.52, O 2.68, O 2.87", "guest_moves_Å": 5.6, "film's_largest_move_Å": 0.1, "lesser_sites_passed": 1}], "film's_bonds_changed_at_the_end": "none", "lasting_change_in_the_film_eV": 0.0}}, "cell 2": {"search": "171 pulls and 6 bands met 20 sites and 6 converged saddles, in 4,251 force calls, of which the last 3,589 gained little or nothing.", "barrier_eV": {"r²SCAN": 1.01, "r²SCAN+rVV10": 1.0, "PBEsol": 0.99, "HSE06": 1.02, "DD-PBE0": 0.95}, "r²SCAN": {"lowest_site": {"film's_bonds_changed": "none", "neighbours_Å": "O 2.50, O 2.55, O 2.59, O 2.75", "guest's_Bader_charge_e": 0.94, "cell's_moment_μB": 0, "film's_strain_energy_eV": 0.27, "atoms_within_3.6_Å_of_the_guest_xyz": "O 0.29 0.89 2.32; O -1.37 -2.14 -0.24; O 1.85 -0.86 1.59; O 1.12 -2.31 -0.99; O -0.28 1.03 -2.84; Si -0.17 -3.22 -0.58; Si 1.34 -0.17 3.00; N -2.08 2.08 1.79; Si -1.08 1.44 3.04; O -2.14 -0.63 -2.78"}, "highest_top": {"distance_from_the_lowest_site_Å": 4.1, "film's_bonds_changed_since_then": "none", "neighbours_Å": "O 2.18, O 2.19, O 2.22, O 2.77", "guest's_Bader_charge_e": 0.89, "cell's_moment_μB": 0, "film's_strain_energy_eV": 0.51, "atoms_within_3.6_Å_of_the_guest_xyz": "O 2.02 -0.78 -0.30; O -1.88 0.89 -0.69; O 0.05 0.54 2.16; O -0.09 2.76 -0.21; Si 1.57 -1.48 -1.75; Si -2.85 -0.30 -0.05; O 0.51 -2.60 -1.27; O -2.52 -0.11 1.52; O -2.36 -1.87 -0.30; Si -1.40 -0.03 2.71; Si 3.02 0.45 0.17; Si -1.49 2.49 -1.01; N 0.77 -0.57 -2.96; Si 1.22 1.69 2.53; N 2.64 1.33 1.62; O 2.92 1.24 -1.28"}, "hops": [{"top_eV": 1.01, "neighbours_at_the_top_Å": "O 2.18, O 2.19, O 2.22, O 2.77", "next_site_eV": 0.08, "neighbours_there_Å": "O 2.37, O 2.43, O 2.62, N 2.66, O 2.88, N 2.89", "guest_moves_Å": 8.0, "film's_largest_move_Å": 0.1, "lesser_sites_passed": 2}, {"top_eV": 0.84, "neighbours_at_the_top_Å": "O 2.17, O 2.23, O 2.29, N 2.55, O 2.65", "next_site_eV": 0.62, "neighbours_there_Å": "O 2.18, O 2.26, O 2.31, O 2.33, O 2.48, N 2.56", "guest_moves_Å": 3.1, "film's_largest_move_Å": 0.2}, {"top_eV": 0.72, "neighbours_at_the_top_Å": "O 2.15, O 2.16, O 2.17, O 2.89, N 2.90, O 2.91", "next_site_eV": 0.17, "neighbours_there_Å": "O 2.27, N 2.46, O 2.55, O 2.56, O 2.67, O 2.78", "guest_moves_Å": 2.9, "film's_largest_move_Å": 0.1}], "film's_bonds_changed_at_the_end": "none", "lasting_change_in_the_film_eV": 0.0}}}, "run_times": ["further relaxations at one charge, in r²SCAN at the searches' cutoff, in our DFT code, 2 runs (111 atoms): 847 to 889 s each on 8 vCPUs (AMD EPYC).", "a stretch of the search for hops, in r²SCAN at the searches' cutoff, in our DFT code, 4 runs (111 atoms): 1,485 to 7,359 s each on 8 vCPUs (AMD EPYC).", "single points in r²SCAN, with the search for lower states, in our DFT code, 4 runs (110 to 111 atoms): 77 to 228 s each on 8 vCPUs (AMD EPYC).", "single points in r²SCAN, then r²SCAN+rVV10, then PBEsol, with the search for lower states, in our DFT code, 6 runs (111 atoms): 64 to 74 s each on 8 vCPUs (AMD EPYC).", "single points in HSE06, then DD-PBE0, with the search for lower states, in our DFT code, 6 runs (111 atoms): 13 to 22 s each on one H200.", "relaxations of the film with the guest taken out, in r²SCAN at the searches' cutoff, in our DFT code, 2 runs (110 atoms): 94 to 100 s each on 4 vCPUs (AMD EPYC).", "single point with r²SCAN, then the RPA, in our DFT code, 3 runs (111 atoms): 38 to 40 s each on one H200."]}